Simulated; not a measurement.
{"formula": "Co2AsTe2", "space_group": "P6_3/mmc", "property": "Bader charges", "method": {"name": "r²SCAN+rVV10, with Bader's analysis of the density", "program": "our DFT code", "known_error": "In our tests on over 100 crystals, our DFT code's and VASP's mean charges of an element differed by 0.01 e in the median, and by about 0.3 e at most, in perchlorates, where our DFT code's match a calculation with all the electrons."}, "notes": ["A Bader charge is not an oxidation state: in a salt it's usually smaller, and in an alloy it also counts how the atoms share the space.", "Our own script averages the atoms' charges, and gives any maximum of the density on a bond between two like atoms of a non-metal or metalloid to those atoms.", "Electrons between the atoms, as in an electride, count as an atom's unless the density has a maximum there.", "The values leave out spin–orbit coupling.", "The remaining notes are on the crystal's structure and ground state.", "r²SCAN puts the magnetic metals Cr, Fe and Co too low in energy beside many of their compounds, so this crystal's energy above the hull may be too high."], "values": {"mean_charges_e": {"Co": 0.12, "As": -0.21, "Te": -0.01}, "mean_basin_volumes_Å3": {"Co": 11.3, "As": 17.1, "Te": 27.5}}, "structure": {"cell": {"a": 3.662, "c": 16.312}, "sites": [["Co", "4e", 0, 0, 0.1755], ["As", "2c", "1/3", "2/3", 0.25], ["Te", "4f", "1/3", "2/3", 0.593]], "relaxed_in": "r²SCAN+rVV10", "starting_structure": "a calculated one, made by putting other elements into a structure from the Materials Project or the Crystallography Open Database and relaxing it with the learned potential PET-OMat"}, "ground_state": {"method": "r²SCAN+rVV10", "program": "our DFT code", "energy_above_hull_meV_per_atom": 43, "magnetic_order": "none"}, "run_times": {"this_property": ["Our DFT code, r²SCAN+rVV10 single point with Bader charges (10 atoms, 588 k-points): 41 s on 4 vCPUs (AMD EPYC)."]}}